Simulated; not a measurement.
{"formula": "Ba7Fe5Ge2O20", "space_group": "R-3m", "property": "relaxed structure and formation energy", "method": {"name": "r²SCAN+U (U = 2.5 eV on Fe)", "program": "dft", "known_error": "On oxides and halides with a U in our tests, it missed measured formation enthalpies by 0.03 eV per atom and volumes by 1% on average. Its competing phases and elements may have used any of our builds. Put on one zero, their energies agreed within 0.13 meV per atom in nine of ten, but about one magnetic run in fifty ended in another state."}, "notes": ["A learned potential took the relaxation's first steps, and DFT finished it. No distortion of lower symmetry was looked for, except any that an order of spins or orbitals brings, so the crystal may be unstable against one.", "The hull is built from a list of measured and predicted phases of these elements, in the same method. Most of those were relaxed by a learned potential and then loosely by DFT, which in a few left the potential's cell as it was.", "The energies of the metals with a U, and of O₂, F₂ and Cl₂, each have a shift that is fitted to measured formation enthalpies.", "The states at the Fermi level are averaged over about 0.1 eV.", "A label such as Ba1 counts that element's sites, in the structure's order.", "The formation energy is relative to bcc Ba, Fe's fitted energy, diamond Ge and O₂'s fitted energy.", "Our list of phases has no other structure of this formula, so none was compared.", "r²SCAN+U can choose the wrong magnetic order, or give one to a crystal that really has none."], "caution": "Some of these results are doubtful; see the notes after them.", "structure": {"cell": {"a": 5.711, "c": 50.343}, "sites": [["Ba", "3a", 0, 0, 0], ["Ba", "6c", 0, 0, 0.1448], ["Ba", "6c", 0, 0, 0.2318], ["Ba", "6c", 0, 0, 0.3837], ["Fe", "3b", 0, 0, 0.5], ["Fe", "6c", 0, 0, 0.0742], ["Fe", "6c", 0, 0, 0.4481], ["Ge", "6c", 0, 0, 0.2994], ["O", "6c", 0, 0, 0.3334], ["O", "18h", 0.1485, 0.8515, 0.4773], ["O", "18h", 0.1651, 0.8349, 0.0955], ["O", "18h", 0.1668, 0.8332, 0.9528]], "relaxed_in": "r²SCAN+U (U = 2.5 eV on Fe)", "before_relaxation": {"source": "a calculated one from the Open Quantum Materials Database", "space_group": "R-3m", "cell": {"a": 5.704, "c": 50.292}, "sites": [["Ba", "3a", 0, 0, 0], ["Ba", "6c", 0, 0, 0.1448], ["Ba", "6c", 0, 0, 0.2318], ["Ba", "6c", 0, 0, 0.3841], ["Fe", "3b", 0, 0, 0.5], ["Fe", "6c", 0, 0, 0.0739], ["Fe", "6c", 0, 0, 0.4484], ["Ge", "6c", 0, 0, 0.2995], ["O", "6c", 0, 0, 0.3338], ["O", "18h", 0.1504, 0.8496, 0.4772], ["O", "18h", 0.1646, 0.8354, 0.0954], ["O", "18h", 0.1654, 0.8346, 0.9529]]}}, "values": {"formation_energy_eV_per_atom": -2.369, "energy_above_hull_meV_per_atom": 12, "band_gap_eV": 0.0, "states_at_fermi_level_per_eV_per_atom": 0.06, "unenhanced_sommerfeld_coefficient_mJ_per_K2_per_mol_of_atoms": 0.15, "density_g_per_cm3": 5.97, "volume_Å3_per_atom": 13.94, "magnetic_order": "ferrimagnetic", "kind_of_order_is_decided_in_this_method": false, "net_moment_μB_per_formula_unit": 6.0, "dimensions_of_bonding": 3, "is_polar": false, "nearest_neighbours_Å": {"Ge–O": 1.72, "Fe–O": 1.86, "Ba–O": 2.53}, "neighbours": {"Ba1": "12 O (6 at 2.89 and 6 at 3.30 Å)", "Ba2": "12 O (6 at 2.86, 3 at 2.90 and 3 at 2.97 Å) [BaO₁₂ anticuboctahedron]", "Ba3": "12 O (3 at 2.81, 6 at 2.87 and 3 at 3.19 Å) [BaO₁₂ cuboctahedron]", "Ba4": "10 O (1 at 2.53, 3 at 2.81 and 6 at 2.86 Å)", "Fe1": "6 O at 1.86 Å [FeO₆ octahedron, angles 86 to 94°]", "Fe2": "6 O (3 at 1.95 and 3 at 2.14 Å) [FeO₆ octahedron, angles 84 to 93°]", "Fe3": "6 O (3 at 1.93 and 3 at 2.08 Å) [FeO₆ octahedron, angles 76 to 97°]", "Ge": "4 O (1 at 1.72 and 3 at 1.78 Å) [GeO₄ tetrahedron]", "O1": "1 Ge at 1.72 Å and 4 Ba (1 at 2.53 and 3 at 3.30 Å)", "O2": "2 Fe at 1.86 and 2.08 Å (83° apart) and 4 Ba (1 at 2.81, 2 at 2.86 and 1 at 2.90 Å)", "O3": "2 Fe at 1.93 and 1.95 Å (177° apart) and 4 Ba (1 at 2.81, 2 at 2.87 and 1 at 2.97 Å)", "O4": "1 Ge at 1.78 Å, 1 Fe at 2.14 Å (Ge–O–Fe 163°) and 4 Ba (2 at 2.86, 1 at 2.89 and 1 at 3.19 Å)"}, "shortest_distances_of_other_pairs_Å": {"Fe–Fe": 2.61, "Ba–Fe": 3.24, "Ba–Ge": 3.4, "Fe–Ge": 3.87, "Ba–Ba": 3.95}, "lowest_mixture_of_other_formulas": [{"formula": "BaFeO3", "space_group": "R3m", "share_of_atoms": 0.441, "formation_energy_eV_per_atom": -2.208}, {"formula": "Ba2GeO4", "space_group": "P2_1/c", "share_of_atoms": 0.309, "formation_energy_eV_per_atom": -2.802, "structure_is_from": "the Materials Project"}, {"formula": "BaFe4O7", "space_group": "P6_3/m", "share_of_atoms": 0.176, "formation_energy_eV_per_atom": -1.986, "structure_is_from": "the Materials Project"}, {"formula": "BaGeO3", "space_group": "C2/c", "share_of_atoms": 0.073, "formation_energy_eV_per_atom": -2.59, "structure_is_from": "OQMD"}], "energy_above_that_mixture_meV_per_atom": 12}, "notes_on_the_results": {"notes": ["Through its 10 to 12 O, each Ba shares faces with 6 to 7 Ba, 2 to 7 Fe and 0 to 1 Ge, edges with 0 to 6 Ba and 0 to 6 Ge, and corners with 6 to 9 Ba, 0 to 3 Fe and 0 to 1 Ge. Through its 6 O, Fe1 shares faces with 6 Ba and 2 Fe, and corners with 6 Ba. Through its 6 O, Fe2 shares faces with 8 Ba, and corners with 3 Fe (Fe–O–Fe 177°) and 3 Ge. Through its 6 O, Fe3 shares faces with 7 Ba and 1 Fe, and corners with 3 Ba and 3 Fe (Fe–O–Fe 177°). Through its 4 O, Ge shares a face with 1 Ba, edges with 6 Ba, and corners with 1 Ba and 3 Fe.", "The magnetic order is undecided, since the runs disagree on how the lowest states rank.", "In its magnetic order, a distortion shifts atoms by up to 0.06 Å, which is averaged out in the structure that is given. Before that averaging, half of Fe3 has 6 O (3 at 1.91 and 3 at 2.15 Å) and half has 6 O (3 at 1.94 and 3 at 2.01 Å); Fe1 has 6 O (3 at 1.83 and 3 at 1.90 Å); half of Fe2 has 6 O (3 at 1.94 and 3 at 2.17 Å) and half has 6 O (3 at 1.97 and 3 at 2.11 Å).", "Occupations of the d shells' natural orbitals, out of 1 for each spin, with U = 2.5 eV on Fe: Fe1, majority 0.99 × 3, 0.67 × 2 and minority 0.44 × 2, 0.25 × 2, 0.19; Fe2, majority 1.00 × 3, 0.98 × 2 and minority 0.24 × 2, 0.12 × 3; Fe3, majority 1.00 × 3, 0.95 × 2 and minority 0.28 × 2, 0.14, 0.13 × 2.", "The electrons with a U may settle in several states, and this is the lowest that a search found in this cell.", "Its Fermi level lies about 0.2 eV below a gap of about 0.8 eV, with 1 hole between them for every 34 atoms.", "The crystal comes out as a metal with its U, which suits insulators: a U favours moments, and an order of charges or orbitals that would open a gap can be missed."]}, "run_times": {"relaxation_and_ground_state": ["The learned potential PET-OMat, first guess at the structure, which DFT may not use (34 atoms): 9 s on 4 vCPUs (AMD EPYC).", "r²SCAN+U single point, 19 runs (34 atoms, spin-polarised): from 27 s (16 k-points, light settings) to 92 s (25 k-points) on 4 vCPUs, summing to 18 min.", "r²SCAN+U single point, 37 runs (spin-polarised): from 11 s (34 atoms, 49 k-points, light settings) to 2.5 min (68 atoms, 120 k-points) on 16 vCPUs, summing to 19 min.", "r²SCAN+U search for the lowest filling of the orbitals, 3 runs (34 atoms, 16 k-points, spin-polarised, light settings): 51 s to 6.8 min each on 4 vCPUs (AMD EPYC), summing to 11 min.", "r²SCAN+U relaxation, 7 runs (spin-polarised): from 40 s (34 atoms, 100 k-points, 7 steps) to 2.2 min (68 atoms, 49 k-points, 8 steps) on 16 vCPUs, summing to 11 min.", "r²SCAN+U single point (34 atoms, 49 k-points, light settings): 39 s on 4 vCPUs (AMD EPYC).", "r²SCAN+U single point with band energies, 2 runs (34 atoms, 196 k-points, spin-polarised): 2.3 min (bands at 32 k-points) and 3.2 min (bands at 59 k-points) on 16 vCPUs (Intel Xeon).", "Together these used 11 vCPU-hours."]}}